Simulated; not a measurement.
{"formula": "Zr5Bi2", "space_group": "C2/c", "property": "plasma frequency and Fermi velocity", "method": {"name": "r²SCAN", "program": "The DFT code and BoltzTraP2 26.3.1", "known_error": "In our tests on 28 metals, its plasma frequencies missed the measured ones by 13% in the median and were mostly too high, most of all in the magnets Fe and FeSn, at 1.7 and 2.6 times the measured."}, "notes": ["BoltzTraP2 interpolated the bands from 3737 irreducible k-points. The sums over the Fermi surface are at 300 K, without spin–orbit coupling. The plasma frequency is Drude's, unscreened. All electrons are taken to have one mean free path λ, which isn't calculated. Correlations that make electrons heavier are left out."], "values": {"plasma_frequency_eV": 1.54, "rms_fermi_velocity_1e5_m_per_s": 1.6, "resistivity_times_mean_free_path_1e-16_ohm_m2": 36.5, "lowest_plasma_frequency_eV": 1.46, "highest_plasma_frequency_eV": 1.65, "resistivity_times_mean_free_path_along_best_axis_1e-16_ohm_m2": 31.8, "resistivity_times_mean_free_path_along_worst_axis_1e-16_ohm_m2": 40.0}, "structure": {"cell": {"a": 15.969, "b": 5.67, "c": 7.283, "beta": 91.81}, "sites": [["Zr", "4e", 0, 0.1474, 0.25], ["Zr", "8f", 0.0725, 0.3748, 0.6079], ["Zr", "8f", 0.2127, 0.3696, 0.3219], ["Bi", "8f", 0.1397, 0.1314, 0.962]], "relaxed_in": "r²SCAN", "starting_structure": "a calculated one from the Alexandria database"}, "ground_state": {"method": "r²SCAN", "program": "dft", "energy_above_hull_meV_per_atom": 93, "magnetic_order": "none"}, "notes_on_the_results": {"notes": ["The plasma frequency is 1.65 eV at 23° from [10−1], 1.52 along b and 1.46 at 18° from [101], with a root mean square of 1.54. On their own k-mesh, these sums have 0.84 states per eV and atom at the Fermi level.", "The resistivity times λ is 31.8 × 10⁻¹⁶ Ω m² at 31° from [10−1], 38.9 along b and 40.0 at 10° from [101], with a harmonic mean of 36.5."]}, "run_times": {"this_property": ["r²SCAN single point with band energies, 11 runs (14 atoms, 144 k-points): from 15 s (bands at 205 k-points) to 2.2 min (bands at 1,245 k-points) on 16 vCPUs, summing to 9.5 min.", "BoltzTraP2, band interpolation and Boltzmann transport, 4 runs (14 atoms, 10 bands): from 3 s (65 irreducible k-points) to 7 s (1,318 irreducible k-points) on 4 vCPUs (AMD EPYC), summing to 16 s.", "BoltzTraP2, band interpolation and Boltzmann transport (14 atoms, 10 bands, 3,737 irreducible k-points): 26 s on 32 vCPUs (AMD EPYC).", "Together these used 2.8 vCPU-hours."]}}